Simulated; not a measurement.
{"formula": "ZnGa3ON3", "space_group": "P1", "property": "point defect", "of": {"defect": "Li on Zn's site", "site": ["Zn", "1a", 0.1609, 0.8238, 0.2469]}, "method": {"name": "HSE06 supercell at one k-point, with the atoms held where r²SCAN left them after a search in PBEsol, and corrected for its size", "program": "VASP 6.6.1, with our DFT code for the band gap and the permittivities, and pydefect 0.10.1 for the correction", "known_error": "Only two deep acceptors' levels were checked, which were 0.06 and 0.13 eV deeper than measured; it binds localised holes less deeply than our study in r²SCAN, by up to 2 eV in the widest gaps."}, "notes": ["Only the nearest neighbours are listed, so longer bonds may be left out.", "The remaining notes are on the crystal's structure and ground state.", "The gap of an oxide of Zn, Cd, In or tetravalent Sn in r²SCAN is often half the real one."], "caution": "Some of these results are doubtful; see the notes after them.", "values": {"host_band_gap_eV": 2.61, "stable_charges": [0, -1], "further_charges_may_be_stable": true, "transition_levels": [{"charges": "0/-1", "above_valence_band_eV": 0.63, "below_conduction_band_eV": 1.98}]}, "structure": {"cell": {"a": 6.395, "b": 6.395, "c": 10.393, "alpha": 90.03, "beta": 90.05, "gamma": 119.99}, "sites": [["Zn", "1a", 0, 0, 0], ["Zn", "1a", 0.1609, 0.8238, 0.2469], ["Zn", "1a", 0.4902, 0.496, 0.4992], ["Zn", "1a", 0.6615, 0.8387, 0.7503], ["Ga", "1a", 0.1494, 0.3239, 0.7559], ["Ga", "1a", 0.1569, 0.3376, 0.2557], ["Ga", "1a", 0.1579, 0.8303, 0.7543], ["Ga", "1a", 0.4832, 0.9973, 0.0055], ["Ga", "1a", 0.4829, 0.487, 0.0044], ["Ga", "1a", 0.5011, 0.0031, 0.5057], ["Ga", "1a", 0.6481, 0.828, 0.2561], ["Ga", "1a", 0.6577, 0.3231, 0.7541], ["Ga", "1a", 0.6584, 0.3285, 0.2543], ["Ga", "1a", 0.983, 0.4841, 0.5039], ["Ga", "1a", 0.985, 0.0023, 0.5061], ["Ga", "1a", 0.9913, 0.4963, 0.0042], ["O", "1a", 0.1554, 0.8286, 0.4501], ["O", "1a", 0.4846, 0.4846, 0.7016], ["O", "1a", 0.6442, 0.8216, 0.9498], ["O", "1a", 0.9831, 1.0011, 0.1995], ["N", "1a", 0.1498, 0.326, 0.4403], ["N", "1a", 0.1599, 0.338, 0.9402], ["N", "1a", 0.16, 0.8228, 0.9407], ["N", "1a", 0.4841, 0.9993, 0.69], ["N", "1a", 0.4898, 0.4957, 0.1915], ["N", "1a", 0.4992, 0.0016, 0.1899], ["N", "1a", 0.6564, 0.3294, 0.9406], ["N", "1a", 0.6594, 0.3262, 0.4404], ["N", "1a", 0.6602, 0.8367, 0.441], ["N", "1a", 0.9837, 0.4865, 0.19], ["N", "1a", 0.9896, 0.4962, 0.6905], ["N", "1a", 0.9998, 0.9996, 0.6908]], "relaxed_in": "r²SCAN", "starting_structure": "a calculated one from the Open Quantum Materials Database"}, "ground_state": {"method": "r²SCAN", "program": "our DFT code", "energy_above_hull_meV_per_atom": 32, "magnetic_order": "none"}, "notes_on_the_results": {"notes": ["Charges from +1 to −1 were calculated, in a supercell of 96 atoms whose images lie 11.1 Å apart. There, at one mean-value k-point, away from Γ, VASP relaxed twelve defect structures with PBEsol, and then, with r²SCAN, the best at each charge that the defect held. A relaxation stops, often at its first step in the second functional, once it is predicted to gain under 4 meV more in the first or 8 meV in the second, and that gain is counted. One that runs out of steps may have up to 50 meV left. The size correction (after Kumagai and Oba) uses a static permittivity of 9.6 to 10.9 by axis. Of three sites it is on the one that is lowest at a charge of −1, by 0.04 and 0.49 eV in PBEsol. Its other charges were started only there, and on another site its levels may differ. Of the four sites that Zn has, only three were calculated.", "VASP then ran HSE06 on two of the defect's structures and on the perfect cell, with the atoms held. Those are the states that were stable in r²SCAN or might become so, and the hybrid hasn't tested any other charge. The valence-band top is the perfect cell's highest level, moved by r²SCAN's step from its k-point to the true top, and the gap of 2.6 eV is HSE06's by our DFT code.", "As the Fermi level rises through the gap, the defect's charge goes from 0 to −1. (0/−1) lies 0.63 eV above the valence-band top and 1.98 eV below the conduction-band bottom. No positive state was found to be stable in the gap (but no starting structure put a second hole into the first one's distortion).", "Counting from the valence-band top, the study from r²SCAN's energies, in the same gap, has (0/−1) at 0.74 eV. That study's energy at a charge of 0 isn't plain r²SCAN's, whose self-interaction tends to spread a carrier. The trapped hole's energy is taken from its orbital, as calculated in the same structure without that carrier.", "At a charge of −1, it has 2 O at 1.98 to 2.07 Å and 2 N at 1.98 Å, where Zn had 2 N at 1.96 Å and 2 O at 2.03 to 2.11 Å. At a charge of 0, with one unpaired electron and 67% of the atoms' spin on one N, it has 2 O at 1.92 to 2.00 Å and 2 N at 1.98 to 2.27 Å, where Zn had 2 N at 1.96 Å and 2 O at 2.03 to 2.11 Å.", "With self-interaction taken out, the study in r²SCAN traps a hole 0.74 eV from the valence-band top, at a charge of 0. Methods can differ by half an eV or more on such a carrier, even on one structure.", "HSE06 often makes so wide a gap too narrow, by a few tenths of an eV or, in the widest, by over 2 eV, so levels may lie further from one edge or both than is given, and one just inside the true gap may be missed."]}, "run_times": {"this_property": ["Our DFT code, r²SCAN single point (32 atoms, 32 k-points): 27 s on 4 vCPUs (Intel Xeon 6975P-C).", "Our DFT code, HSE06 single point (32 atoms, 32 k-points): 8.1 min on 16 vCPUs (AMD EPYC).", "Our DFT code, r²SCAN single point with band energies (32 atoms, 60 k-points, bands at 4 k-points): 56 s on 16 vCPUs (Intel Xeon).", "Our DFT code, r²SCAN DFPT Γ-point phonons, permittivity and Born charges with their ground state (32 atoms, 60 k-points, 120-point k-mesh for the density and further k-points of its own for the field's response): 13 min on 16 vCPUs (AMD EPYC).", "pydefect, finite-size charge corrections, 15 runs: 2 to 4 s each on 4 vCPUs, summing to 37 s.", "Its runs, timed or not, include those on the perfect crystal, and the semilocal search for the defect's structures."]}}